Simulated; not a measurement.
{"formula": "HgCr2S4", "space_group": "Fd-3m", "property": "the optical frequencies, with the atoms that move in each", "method": {"name": "lattice dynamics at Γ, starting from the crystal as relaxed in MS2", "program": "VASP 6.6.1", "run_in": "MS2", "as_run": ["VASP calculated the vibrations at Γ from displacements in MS2, for the relaxed crystal, in its magnetic order."], "in_general": "The harmonic frequencies at the zone centre of the primitive cell are calculated in the ground state's own method and magnetic order, for a metal or an insulator. They leave out the longitudinal shift, anharmonicity and the rest of the zone, so they can't show that a crystal is stable. Against 15 or more crystals' measurements, r²SCAN's and HSE06's highest frequency was typically 2 or 3% off, more if soft. Our DFT code gives the force constants, or VASP the forces on displaced atoms, from which our own scripts take them. The scripts impose the crystal's symmetry and the acoustic sum rule, and find the modes."}, "notes": ["VASP calculated the vibrations at Γ from displacements in MS2, for the relaxed crystal, in its magnetic order."], "values": {"lowest_optical_vibration_at_Γ_in_cm⁻¹": 65, "highest_vibration_at_Γ_without_the_longitudinal_shift_in_cm⁻¹": 385}, "structure": {"origin_choice": 2, "cell": {"a": 10.288}, "sites": [["Hg", "8a", 0.125, 0.125, 0.125], ["Cr", "16d", 0.5, 0.5, 0.5], ["S", "32e", 0.2659, 0.2659, 0.2659]], "relaxed_in": "MS2", "starting_structure": "a calculated one from the Materials Project"}, "notes_on_the_results": {"notes": ["Optical vibrations at Γ in cm⁻¹, each with the element that has the largest share of its kinetic energy: 65 (×3, 97% Hg), 73 (×3, 47% Hg), 130 (×3, 55% Cr), 206 (×2, 74% Cr), 234 (×3, 60% Cr), 243 (×3, 100% S), 261 (×2, 100% S), 274 (×3, 99% S), 302 (×2, 74% S), 306 (83% Cr), 308 (×3, 55% S), 329 (×3, 52% Cr), 335 (×3, 98% S), 367 (×3, 61% S), 382 (83% S), 385 (100% S). In a polar crystal these are the transverse frequencies.", "Each element's frequency in cm⁻¹, if one of its atoms moved in every primitive cell, all in step, with the other atoms held, as a root mean square over sites and directions: Hg 82, Cr 258 and S 285. The root mean square of all the frequencies at Γ, with the three acoustic ones as zero, is 258 cm⁻¹."]}, "run_times": {"this_calculation": ["VASP, MS2 forces in one displaced cell for Γ phonons, 4 runs (14 atoms, 5×5×5 k-mesh, spin-polarised): 17 to 20 min each on 16 vCPUs (AMD EPYC), summing to 74 min."]}}